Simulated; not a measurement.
{"formula": "Nb5CrMn4", "space_group": "P4/mmm", "property": "relaxed structure and formation energy", "method": {"name": "r²SCAN", "program": "dft", "known_error": "On magnetic metals in our tests, it missed measured formation enthalpies by 0.08 eV per atom and volumes by 2% on average. Its competing phases and elements may have used any of our builds. Put on one zero, their energies agreed within 0.13 meV per atom in nine of ten, but about one magnetic run in fifty ended in another state."}, "notes": ["A learned potential took the relaxation's first steps, and DFT finished it. No distortion of lower symmetry was looked for, except any that an order of spins or orbitals brings, so the crystal may be unstable against one.", "In our tests the cohesive energies of 22 transition metals missed by 0.4 eV per atom on average, and a compound carries its elements' errors in proportion.", "The states at the Fermi level are averaged over about 0.1 eV.", "A label such as Nb1 counts that element's sites, in the structure's order.", "The formation energy is relative to bcc Nb, antiferromagnetic bcc Cr and antiferromagnetic δ-Mn (lower in r²SCAN than its usual form).", "Our list of phases has no other structure of this formula, so none was compared.", "r²SCAN puts the magnetic metals Cr, Fe and Co too low in energy beside many of their compounds, so one that has been made can seem unstable, most of all where that element is among its competing phases. In our tests, the formation energies of CoSb, Co₂P, Zr₂Co, HfCo₂, FeGe, FeSi and Cr₃Si lay about 0.1 to 0.2 eV per atom above measured ones, but those of Pt's alloys with Cr or Fe (CrPt₃, FePt, FePt₃ and Fe₃Pt) lay about as far below.", "r²SCAN can give a metal moments that are too large, or that the real one lacks, and can choose the wrong order."], "caution": "Some of these results are doubtful; see the notes after them.", "values": {"formation_energy_eV_per_atom": 0.05, "energy_above_hull_meV_per_atom": 83, "cohesive_energy_eV_per_atom": 4.81, "band_gap_eV": 0.0, "states_at_fermi_level_per_eV_per_atom": 0.42, "unenhanced_sommerfeld_coefficient_mJ_per_K2_per_mol_of_atoms": 1.0, "density_g_per_cm3": 8.52, "volume_Å3_per_atom": 14.35, "magnetic_order": "ferromagnetic", "kind_of_order_is_decided_in_this_method": false, "net_moment_μB_per_formula_unit": 0.76, "dimensions_of_bonding": 3, "is_polar": false, "nearest_neighbours_Å": {"Nb–Mn": 2.64, "Nb–Cr": 2.67}, "neighbours": {"Nb1": "8 Mn at 2.65 Å and 6 Nb (2 at 3.05 and 4 at 3.06 Å)", "Nb2": "8 Mn (4 at 2.64 and 4 at 2.65 Å) and 6 Nb (2 at 3.05 and 4 at 3.06 Å)", "Nb3": "4 Mn at 2.65 Å, 4 Cr at 2.67 Å and 6 Nb (1 at 3.05, 4 at 3.06 and 1 at 3.13 Å)", "Cr": "8 Nb at 2.67 Å, 4 Cr at 3.06 Å and 2 Mn at 3.10 Å", "Mn1": "8 Nb at 2.65 Å and 6 Mn (1 at 3.04, 1 at 3.05 and 4 at 3.06 Å)", "Mn2": "8 Nb (4 at 2.64 and 4 at 2.65 Å), 5 Mn (1 at 3.04 and 4 at 3.06 Å) and 1 Cr at 3.10 Å"}, "lowest_mixture_of_other_formulas": [{"formula": "NbMn2", "space_group": "P6_3/mmc", "share_of_atoms": 0.6, "formation_energy_eV_per_atom": -0.055, "structure_is_from": "the Materials Project"}, {"formula": "Nb", "share_of_atoms": 0.3}, {"formula": "Cr", "share_of_atoms": 0.1}], "energy_above_that_mixture_meV_per_atom": 83}, "structure": {"cell": {"a": 3.059, "c": 15.334}, "sites": [["Nb", "1a", 0, 0, 0], ["Nb", "2g", 0, 0, 0.1989], ["Nb", "2g", 0, 0, 0.398], ["Cr", "1d", 0.5, 0.5, 0.5], ["Mn", "2h", 0.5, 0.5, 0.0993], ["Mn", "2h", 0.5, 0.5, 0.2978]], "relaxed_in": "r²SCAN", "before_relaxation": {"source": "a calculated one from the Alexandria database", "space_group": "P4/mmm", "cell": {"a": 3.076, "c": 15.402}, "sites": [["Nb", "1a", 0, 0, 0], ["Nb", "2g", 0, 0, 0.1996], ["Nb", "2g", 0, 0, 0.3993], ["Cr", "1d", 0.5, 0.5, 0.5], ["Mn", "2h", 0.5, 0.5, 0.0994], ["Mn", "2h", 0.5, 0.5, 0.2979]]}}, "notes_on_the_results": {"notes": ["The hull is built from a list of measured and predicted phases of these elements, in the same method. Most of those were relaxed by a learned potential and then loosely by DFT, which in a few left the potential's cell as it was. Where a further search of such a phase's structure and magnetic order ended lower and lowers the hull, that result counts.", "The magnetic order is undecided, since the lowest states are too close to rank with confidence."]}, "run_times": {"relaxation_and_ground_state": ["The learned potential PET-OMat, first guess at the structure, which DFT may not use (10 atoms): 8 s on 4 vCPUs (Intel Xeon).", "r²SCAN single point, 12 runs (10 atoms): from 13 s (256 k-points, light settings) to 34 s (256 k-points, spin-polarised, light settings) on 4 vCPUs (AMD EPYC), summing to 4.4 min.", "r²SCAN single point, 6 runs (spin-polarised): from 12 s (10 atoms, 676 k-points) to 42 s (20 atoms, 338 k-points) on 16 vCPUs (AMD EPYC), summing to 2.3 min.", "r²SCAN relaxation, 8 runs: from 6 s (10 atoms, 676 k-points, 3 steps) to 1.8 min (20 atoms, 140 k-points, spin-polarised, 6 steps) on 16 vCPUs (AMD EPYC), summing to 5.0 min.", "r²SCAN single point, 5 runs (20 atoms, 128 k-points, spin-polarised, light settings): 36 s to 3.8 min each on 16 vCPUs, summing to 8.9 min.", "r²SCAN single point (10 atoms, 256 k-points, spin-polarised, light settings): 45 s on 4 vCPUs (AMD EPYC).", "r²SCAN single point with band energies (10 atoms, 676 k-points, bands at 162 k-points, spin-polarised): 19 s on 16 vCPUs (AMD EPYC).", "Together these used 4.8 vCPU-hours."]}}